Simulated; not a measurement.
{"formula": "K2NaInAs2", "space_group": "Ibam", "property": "phonon spectrum", "method": {"name": "harmonic phonons by finite displacements in r²SCAN+rVV10", "program": "The DFT code for the forces and phonopy 4.13 for the interpolation, with our own scripts for the force constants and sums", "known_error": "In our tests of r²SCAN on insulators without moments, the highest optical frequency at Γ, without any longitudinal shift, was typically 1.3% from the measured one (91 crystals) and the entropy at 298 K 1.2% (62), with nine in ten within about 6 and 4%, but one soft polar mode was 30% too low."}, "notes": ["The force constants are from frozen waves at 5 distinct wavevectors, on a superlattice that is at least 13 Å across.", "The LO–TO splitting is from Born charges and ε∞ found by perturbation theory with r²SCAN.", "The optical frequencies at Γ are without the shift of the longitudinal modes.", "The sums over the modes are given whether or not the crystal survives to each temperature, and leave out anharmonicity and thermal expansion.", "An instability between the calculated wavevectors could be missed, as could a weak one to a uniform strain.", "The Debye temperature is that of a Debye spectrum with the same mean frequency, and can lie far from the usual one, which rests on the sound waves.", "The dispersion's lines are in the reciprocal axes of the conventional cell, and run from Γ up to the wave that doubles the primitive cell. A point with * is interpolated, which is least sure for the lowest branches, and can make a real mode imaginary. At ζ = 0 the longitudinal modes have their shift for that direction.", "Wavevectors q are in the reciprocal axes of the conventional cell. After ≡ comes the shortest equivalent one.", "The remaining notes are on the crystal's structure and ground state.", "A real form can lie above another if it is made at high pressure or temperature. DFT can also misrank two forms, as r²SCAN puts rutile above anatase, and hcp Co above bcc.", "The gap in r²SCAN+rVV10 is typically 20 to 30% too narrow, by our tests."], "caution": "The crystal's structure or ground state is in some doubt; see the notes after the results.", "structure": {"cell": {"a": 6.72, "b": 15.215, "c": 6.738}, "sites": [["K", "8j", 0.2385, 0.175, 0], ["Na", "4a", 0, 0, 0.25], ["In", "4b", 0.5, 0, 0.25], ["As", "8j", 0.2192, 0.398, 0]], "relaxed_in": "r²SCAN+rVV10", "starting_structure": "a measured one from the Crystallography Open Database"}, "values": {"has_imaginary_modes": false, "highest_frequency_cm-1": 223, "optical_frequencies_at_gamma_cm-1": [73, 75, 76, 77, 80, 84, 86, 88, 90, 94, 105, 109, 110, 110, 123, 124, 130, 130, 133, 133, 139, 144, 153, 162, 168, 170, 173, 175, 192, 202, 205, 212, 215], "highest_longitudinal_frequency_at_gamma_cm-1": 223, "frequencies_at_zone_boundary_cm-1": {"q = (0, 0, 1) ≡ (0, 1, 0)": [26, 29, 58, 60, 68, 74, 79, 85, 88, 92, 96, 97, 101, 101, 105, 110, 112, 115, 116, 124, 125, 129, 133, 142, 146, 154, 162, 172, 173, 174, 175, 192, 202, 215, 215, 217], "q = (0, 1/2, 1/2)": [46, 46, 60, 60, 72, 72, 80, 80, 88, 88, 91, 91, 102, 102, 106, 106, 106, 106, 124, 124, 134, 134, 145, 145, 155, 155, 170, 170, 176, 176, 184, 184, 201, 201, 214, 214], "q = (1/2, 1/2, 0)": [47, 48, 50, 65, 68, 72, 76, 84, 87, 89, 92, 94, 96, 97, 101, 108, 113, 118, 128, 131, 134, 134, 137, 141, 144, 154, 165, 166, 167, 182, 182, 193, 196, 204, 213, 219], "q = (1/2, 0, 1/2)": [60, 60, 64, 64, 74, 74, 76, 76, 82, 82, 84, 84, 94, 94, 98, 98, 117, 117, 122, 122, 136, 136, 155, 155, 159, 159, 173, 173, 180, 180, 189, 189, 193, 193, 202, 202]}, "dispersion_cm-1": {"(ζ, 0, 0)": {"ζ = 0": [0, 0, 0, 73, 76, 77, 77, 80, 84, 86, 88, 90, 94, 109, 110, 110, 111, 123, 124, 130, 130, 133, 133, 139, 144, 153, 162, 168, 173, 175, 192, 197, 202, 205, 212, 223], "ζ = 1/2*": [47, 48, 56, 59, 68, 73, 77, 84, 84, 89, 94, 95, 97, 97, 101, 111, 116, 117, 123, 131, 133, 134, 139, 141, 145, 155, 165, 167, 167, 181, 183, 192, 196, 205, 213, 218], "ζ = 1": [26, 29, 58, 60, 68, 74, 79, 85, 88, 92, 96, 97, 101, 101, 105, 110, 112, 115, 116, 124, 125, 129, 133, 142, 146, 154, 162, 172, 173, 174, 175, 192, 202, 215, 215, 217]}, "(0, ζ, 0)": {"ζ = 0": [0, 0, 0, 73, 75, 76, 77, 80, 84, 86, 89, 90, 94, 105, 110, 110, 112, 123, 124, 130, 133, 133, 139, 144, 150, 153, 162, 168, 170, 173, 179, 192, 202, 212, 212, 215], "ζ = 1/2*": [17, 19, 37, 64, 74, 76, 79, 84, 85, 85, 92, 94, 95, 106, 110, 111, 114, 114, 125, 126, 129, 132, 133, 143, 147, 154, 162, 171, 171, 173, 178, 192, 202, 214, 214, 216], "ζ = 1": [26, 29, 58, 60, 68, 74, 79, 85, 88, 92, 96, 97, 101, 101, 105, 110, 112, 115, 116, 124, 125, 129, 133, 142, 146, 154, 162, 172, 173, 174, 175, 192, 202, 215, 215, 217]}, "(0, 0, ζ)": {"ζ = 0": [0, 0, 0, 73, 75, 76, 77, 84, 86, 86, 88, 90, 94, 105, 109, 110, 110, 123, 130, 130, 131, 133, 133, 139, 144, 153, 168, 170, 173, 175, 192, 202, 204, 205, 212, 215], "ζ = 1/2*": [44, 50, 58, 64, 65, 77, 81, 81, 82, 88, 93, 94, 99, 101, 101, 107, 109, 110, 126, 126, 129, 132, 144, 146, 155, 155, 170, 170, 175, 177, 182, 186, 198, 205, 211, 214], "ζ = 1": [26, 29, 58, 60, 68, 74, 79, 85, 88, 92, 96, 97, 101, 101, 105, 110, 112, 115, 116, 124, 125, 129, 133, 142, 146, 154, 162, 172, 173, 174, 175, 192, 202, 215, 215, 217]}}, "density_of_states": {"bin_width_cm-1": 20, "percent_of_modes": [0, 2, 6, 12, 19, 11, 12, 10, 10, 9, 8, 0]}, "mean_frequency_cm-1": 125, "mean_frequency_by_element_cm-1": {"K": 102, "Na": 174, "In": 117, "As": 127}, "debye_temperature_of_the_mean_frequency_K": 239, "widest_gap_cm-1": 0, "zero_point_energy_meV_per_atom": 23.2, "vibrational_free_energy_meV_per_atom": {"50 K": 22, "100 K": 17, "200 K": -8, "298 K": -45, "600 K": -200, "1000 K": -467}, "vibrational_entropy_J_per_K_mol_atoms": {"50 K": 5.6, "100 K": 16.0, "200 K": 30.8, "298 K": 40.3, "600 K": 57.4, "1000 K": 70.1}, "isochoric_heat_capacity_J_per_K_mol_atoms": {"50 K": 10.5, "100 K": 18.9, "200 K": 23.1, "298 K": 24.1, "600 K": 24.7, "1000 K": 24.9}, "isochoric_specific_heat_at_298_K_J_per_g_K": 0.395, "mean_on_site_force_constant_N_per_m": {"K": 26, "Na": 43, "In": 112, "As": 82}, "rms_displacement_along_one_axis_at_298_K_Å": {"K": 0.159, "Na": 0.137, "In": 0.11, "As": 0.116}, "rms_displacement_along_one_axis_at_0_K_Å": {"K": 0.068, "Na": 0.069, "In": 0.041, "As": 0.047}, "rms_displacement_by_axis_at_298_K_Å": {"K": {"a": 0.157, "b": 0.145, "c": 0.173}, "Na": {"a": 0.123, "b": 0.153, "c": 0.133}, "In": {"a": 0.109, "b": 0.118, "c": 0.103}, "As": {"a": 0.115, "b": 0.121, "c": 0.112}}}, "ground_state": {"method": "r²SCAN+rVV10", "program": "dft", "energy_above_hull_meV_per_atom": 9, "magnetic_order": "none"}, "notes_on_the_results": {"notes": ["The zone's boundary is listed only where a wave doubles the cell. The softest mode there has 46% of its kinetic energy on As and 38% on In, and moves the atoms mostly along c.", "The spectrum has no gap wider than 6 cm⁻¹.", "The remaining notes are on the crystal's structure and ground state.", "The crystal lies 9 meV per atom above another structure of this formula, one built by analogy with a form of K₂LiInAs₂, in space group Cmce."]}, "run_times": {"this_property": ["r²SCAN+rVV10 single point (12 atoms, 72 k-points): 21 s on 4 vCPUs (AMD EPYC).", "r²SCAN+rVV10 single point, 48 runs: from 9 s (12 atoms, 72 k-points) to 29 s (24 atoms, 36 k-points) on 16 vCPUs (AMD EPYC), summing to 15 min.", "r²SCAN DFPT permittivity and Born charges with their ground state (12 atoms, 64 k-points, 432-point k-mesh for the density and further k-points of its own for the field's response): 2.0 min on 16 vCPUs (AMD EPYC).", "phonopy, phonon spectrum and thermal properties from given force constants (12 atoms): 4 s on 4 vCPUs (AMD EPYC).", "phonopy, phonon density of states from given force constants (12 atoms): 3 s on 4 vCPUs (AMD EPYC).", "phonopy, phonon dispersion from given force constants (12 atoms): 3 s on 4 vCPUs (AMD EPYC).", "Together these used 4.7 vCPU-hours."]}}